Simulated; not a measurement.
{"formula": "Y6Ru2Al", "space_group": "Immm", "property": "Mössbauer parameters", "of": {"nucleus": "99Ru"}, "method": {"name": "r²SCAN", "program": "dft", "known_error": "In our tests its isomer shifts missed 11 measured ones by 0.06 mm/s on average, of a range of 1.9."}, "notes": ["The parameters are for atoms at rest. Velocities are for the γ ray of 89.4 keV. The coupling is eQVzz, for the excited level's tabulated quadrupole moment Q of +231 mb (Stone, IAEA, INDC(NDS)-0833, 2021). A site's number counts its element's sites in the structure's order.", "The isomer shift is against Ru metal, from the density at the nucleus by a straight line that is fitted to the measured shifts of 11 sites. Four of those are complex ions, which we calculated in salts of our own choice. We haven't compared this nucleus's calculated couplings with measured ones."], "values": {"sites": {"Ru1": {"isomer_shift_mm_per_s": 0.18, "quadrupole_coupling_mm_per_s": 0.68, "Vzz_1e21_V_per_m2": 8.78, "asymmetry": 0.71, "Vzz_axis": "along c"}, "Ru2": {"isomer_shift_mm_per_s": 0.22, "quadrupole_coupling_mm_per_s": -0.19, "Vzz_1e21_V_per_m2": -2.44, "asymmetry": 0.69, "Vzz_axis": "along b"}}, "mean_isomer_shift_mm_per_s": 0.2}, "structure": {"cell": {"a": 9.359, "b": 9.495, "c": 10.36}, "sites": [["Y", "8l", 0, 0.3029, 0.2411], ["Y", "8m", 0.1857, 0, 0.1713], ["Y", "8n", 0.2823, 0.3191, 0], ["Ru", "4g", 0, 0.1836, 0], ["Ru", "4i", 0, 0, 0.3752], ["Al", "2b", 0, 0.5, 0.5], ["Al", "2d", 0.5, 0, 0.5]], "relaxed_in": "r²SCAN", "starting_structure": "a calculated one from the Alexandria database"}, "ground_state": {"method": "r²SCAN", "program": "dft", "energy_above_hull_meV_per_atom": 22, "magnetic_order": "none"}, "notes_on_the_results": {"notes": ["By Löwdin's projections, Ru1's d orbitals hold 7.63 electrons, and dxy + dx²−y² − (dxz + dyz)/2 − dz² is −0.07, with z along the axis of Vzz; Ru2's d orbitals hold 7.63 electrons, and dxy + dx²−y² − (dxz + dyz)/2 − dz² is +0.04, with z along the axis of Vzz. These counts move charge from anions to cations, so they compare only between sites with like neighbours, and to about 0.03 electron. A positive imbalance makes Vzz more positive, but uneven p orbitals, which aren't counted, often outweigh it."]}, "run_times": {"this_property": ["r²SCAN single point with electric field gradients, 2 runs (18 atoms): 18 s (192 k-points) and 32 s (432 k-points) on 16 vCPUs (Intel Xeon).", "r²SCAN single point (18 atoms, 192 k-points): 23 s on 16 vCPUs (Intel Xeon).", "Together these used 19 vCPU-minutes."]}}